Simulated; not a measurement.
{"formula": "Y4In5Ga2", "space_group": "P2/m", "property": "optical response and colour of a metal", "method": {"name": "r²SCAN", "program": "dft", "known_error": "In our tests on 21 metals, its reflectance near 633 nm missed the measured one by 4 percentage points in the median, but by 19 to 28 in copper, TiN and AuAl₂, and in an earlier test by 38 in VN."}, "notes": ["The spectrum is that of independent particles, without local fields or spin–orbit coupling. The free electrons' damping isn't calculated, but taken as 0.1 eV. The transitions between bands are smeared by 0.1 eV, and their lifetimes, which would smooth peaks and dips, are left out.", "A reflectance is a flat surface's at normal incidence, and the colour is that of its mirror reflection in daylight. They and ε are means over polarisations. The film is free-standing and has that mean ε, and the sunlight is AM1.5G. The sphere is far smaller than the wavelength, and a value for a range is a mean over photon energy. The dip is the lowest clear local minimum from 390 to 750 nm, and its place is only rough.", "The lowest plasmon is taken as the first energy at which ε₁ rises through zero with an ε₂ under 2, or under 5 if that zero is sharp. The strongest peak of energy loss can lie far higher. Over 8 eV ε₁ often grazes zero, so the plasmon can be many eV wide, and another zero could have counted. Its energy hasn't been tested against measurement."], "structure": {"cell": {"a": 7.799, "b": 3.765, "c": 9.31, "beta": 93.36}, "sites": [["Y", "2m", 0.2619, 0, 0.5814], ["Y", "2m", 0.2999, 0, 0.1403], ["In", "1b", 0, 0.5, 0], ["In", "2n", 0.051, 0.5, 0.3327], ["In", "2n", 0.3525, 0.5, 0.8624], ["Ga", "2n", 0.4256, 0.5, 0.3739]], "relaxed_in": "r²SCAN", "starting_structure": "a calculated one from the Alexandria database"}, "values": {"unscreened_plasma_energy_of_free_electrons_eV": 3.68, "least_unscreened_plasma_energy_over_polarisations_eV": 2.66, "polarisation_of_plasmon_and_onset": "in the direction in which the crystal conducts best", "lowest_plasmon_eV": 13.09, "interband_onset_eV": null, "reflectance_percent": {"450 nm": 55, "550 nm": 52, "633 nm": 54, "650 nm": 54}, "permittivity_at_633_nm": {"ε1": -0.02, "ε2": 20}, "dip_in_reflectance": {"wavelength_nm": 500, "reflectance_percent": 52}, "interband_ε2": {"0.5 eV": 65, "0.75 eV": 47, "1 eV": 30, "1.25 eV": 29, "1.5 eV": 23, "2 eV": 20, "3 eV": 17, "5 eV": 6.3}, "plasmonic_quality_−ε1/ε2_at_633_nm": 0.0, "colour_CIELAB": {"L*": 78, "a*": 2, "b*": -1, "C*": 2}, "sunlight_absorbed_by_an_opaque_piece_percent": 41, "daylight_through_a_10_nm_film_percent": 24, "width_of_hyperbolic_range_eV": 0.0, "absorption_of_a_small_sphere_in_water_um2_per_um3": {"400 to 700 nm": 14, "700 to 1350 nm": 5.6}, "mean_interband_ε2_from_800_to_2500_nm": 37}, "ground_state": {"method": "r²SCAN", "program": "dft", "energy_above_hull_meV_per_atom": 68, "magnetic_order": "none"}, "notes_on_the_results": {"notes": ["The free electrons' plasma energy is 3.68 eV (4.7 along b, 3.4 nearly perpendicular to the bc plane and 2.7 at 6° from c). The plasmon is given for light polarised in the direction in which the crystal conducts best. With the transitions between bands, the lowest plasmon lies at 13.09 eV, where that polarisation's ε₁ rises through zero and ε₂, with the free electrons' part, is 0.21.", "For light polarised in the direction in which the crystal conducts best, the ε₂ of the transitions between bands is already over 1 at 0.3 eV, the lowest energy that is looked at, so no onset is given. A clear window, in which it stays under 1 just above the plasmon, is looked for only where the plasmon lies under 5 eV.", "At 633 nm, by axis, ε is −2.5 + 18i along b, −0.65 + 22i at 36° from c and 3.1 + 22i at 39° from a. Depending on the polarisation, the reflectance runs from 53 to 55%, a contrast of 2 points.", "The absorption of a small sphere of it in water has no strong, clear peak between 0.5 and 5 eV, but rises to 85 μm² per μm³ by 5 eV. The sphere's plasmon needs ε₁ near −3.5 and a small ε₂.", "From 1.00 eV to 2.79 eV, ε₁ is negative for one polarisation and positive for another, and that is the widest of several such stretches. But to count as hyperbolic it has to be larger in size than ε₂ in both, and no such range is 0.05 eV wide. Within that stretch it comes nearest at 1.80 eV, where ε is −4.0 + 18i along b and 4.4 + 21i at 27° from a."]}, "run_times": {"this_property": ["r²SCAN single point with independent-particle optics (11 atoms, 240 k-points, 120-point k-mesh for the optics, 166 bands, k·p interpolation between the k-points): 54 s on 16 vCPUs (AMD EPYC)."]}}